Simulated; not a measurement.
{"material": "amorphous SiO₂/largely crystalline HfO₂ with an oxide layer of 50% Mg and 50% Zr", "family": "dipole layers between amorphous silica and largely crystalline hafnia", "design": {"dopant": "Zr", "codopant": "Mg", "share": 50}, "added_cations_1e14_per_cm2": {"Mg": 3.63, "Zr": 3.63}, "method": "Learned potentials made this structure. NEP89 quenched the two films, and PET-MAD relaxed them, and then, with every mass set to 25 u, melted the middle of the stack at 5000 K, held it at 3200 K for 4.5 ps, cooled it to 1400 K in 9 ps and then to 100 K, and relaxed it. r²SCAN at 500 eV (PAW, Γ point, dipole correction) then relaxed it for up to 12 steps, towards 0.12 eV/Å. Atoms tagged 0 stayed where the potentials put them, and those tagged 2 moved as one body. The undoped stacks' and crystalline oxides' values were calculated beforehand in the DFT code, with the same PAW files. A threshold shift is the vacuum step of a blank, which is the same stack with a layer of HfO₂, less this stack's.", "check_against_measurements": "This method missed its check: for six elements, differences between mean shifts were 0.32 V off, where 0.25 was allowed and predicting no change gives 0.44. That supports a large change's direction, and not its size. The other quantities are unchecked. No measured shift was compared for Zr.", "limits": "There is no silicon channel, gate metal or fixed charge, and the layer was put at the interface by hand. The potentials have no explicit long-range electrostatics. PET-MAD's energies favour large dipoles more than r²SCAN's do, so it probably exaggerates differences between layers. The slab's free faces can set its gap. The melt's height is fixed by an assumed volume for each oxide, which the added thickness mostly repeats.", "note": "This is one small glass. Its step scatters from glass to glass by 0.6 to 1.2 V, depending on the layer, so only the mean of many is a prediction. A state's shares are as the DFT code divides it among the atoms, and another division would give other shares.", "zero_of_the_shifts": "The blank only adds HfO₂ to HfO₂, which should shift nothing, yet its vacuum step lies 0.26 ± 0.05 V from that of the stack with no layer, for an unknown cause. So the zero of these shifts is unsure by about that much, and those from the blank were mostly more negative than the measured ones. This layer's mean shift is negative from the blank and positive from the stack with no layer, so the calculation doesn't show which way it moves a threshold.", "threshold_shift_of_all_cells_V": {"mean": -0.186, "standard_error": 0.068, "cells": 127, "mean_from_the_stack_with_no_layer": 0.075}, "r2SCAN": {"vacuum_step_hafnia_less_silica_eV": 0.108, "slab_gap_eV": 3.406, "highest_filled_state_shares": {"O": 0.95, "Si": 0.0, "Hf": 0.05, "Zr": 0.0, "Mg": 0.0}, "lowest_empty_state_shares": {"O": 0.45, "Si": 0.04, "Hf": 0.03, "Zr": 0.46, "Mg": 0.02}, "threshold_shift_V": -1.135, "largest_force_left_eV_per_angstrom": 0.117, "dopants": {"Mg": {"effective_coordination_number": 3.93, "oxygen_bond_angstrom": 2.005, "share_of_its_oxygens_on_Si": 0.4, "share_of_its_oxygens_on_Hf": 0.67}, "Zr": {"effective_coordination_number": 5.08, "oxygen_bond_angstrom": 2.055, "share_of_its_oxygens_on_Si": 0.32, "share_of_its_oxygens_on_Hf": 0.63}}, "Si_O_Si_bridges": 42, "oxygens_on_one_Si": 12, "O_O_bonds": 0}, "structure_from_the_learned_potentials": {"cell_angstrom": [10.5, 10.5, 29.0], "elements": "O Si O Si O O O O O O Si O Si O O O O Si O Si O O O Si O O Si O O O O Si Si Si O O Si O Si O O O O O O O Si Si Si O Si O Si Si O Si O O O O Si O Si Si O O O O O O Si O O Hf O O O O O O O Hf O O Hf O O Hf Hf Hf Hf O O O O O Hf O O O O O Hf O Hf Hf Hf O Hf O Hf Hf O O O Hf O Hf Hf O O O O Hf O O O O O O Hf O O Hf O O Hf O O Hf Hf O O O O O O O Zr O Zr O O O Mg O Zr Mg Mg O O O Mg Zr", "tags": "10001100010110110101101110011001111100011100111000100111100001000000010011211212221112221112221121211221212112211211211221221222211222112112221111111111111111111111", "positions_angstrom": [[10.492, 3.701, 12.057], [8.499, 0.38, 6.649], [6.005, 5.307, 8.241], [9.253, 5.872, 7.184], [8.89, 0.224, 11.512], [6.888, 3.801, 10.212], [2.183, 1.842, 8.429], [8.112, 10.235, 8.092], [0.698, 2.908, 6.509], [6.249, 8.924, 9.444], [9.8, 2.844, 7.356], [9.746, 5.784, 10.641], [1.038, 2.295, 9.479], [5.594, 0.103, 7.622], [1.03, 1.625, 10.952], [0.883, 1.95, 13.715], [1.512, 9.627, 8.098], [6.286, 8.287, 10.906], [10.091, 1.973, 8.693], [9.06, 7.114, 10.054], [4.322, 3.932, 9.969], [7.318, 10.379, 5.637], [6.735, 0.886, 10.052], [2.876, 4.22, 10.651], [6.456, 9.594, 11.967], [7.854, 5.862, 6.351], [1.434, 7.113, 6.334], [5.21, 4.422, 13.023], [4.954, 7.493, 11.353], [1.994, 0.681, 6.069], [9.397, 4.352, 7.722], [3.325, 7.316, 11.228], [6.205, 6.904, 15.642], [1.162, 2.589, 12.297], [0.841, 9.722, 12.303], [7.59, 7.275, 10.924], [5.011, 2.874, 6.434], [5.503, 6.865, 6.133], [4.252, 7.87, 6.141], [8.995, 8.756, 13.108], [2.579, 7.729, 12.616], [5.597, 7.998, 14.584], [9.069, 6.907, 8.447], [4.816, 9.271, 5.425], [2.821, 8.312, 10.061], [2.874, 5.807, 10.967], [9.83, 5.127, 12.126], [2.5, 8.381, 8.49], [2.096, 2.129, 6.825], [8.59, 2.023, 6.626], [2.081, 9.223, 13.233], [5.71, 4.23, 5.853], [5.738, 3.947, 9.117], [9.812, 9.405, 11.875], [10.325, 6.246, 13.16], [7.297, 0.513, 11.535], [1.401, 5.048, 19.994], [1.685, 7.072, 7.954], [0.053, 6.23, 6.216], [9.991, 10.393, 6.343], [1.025, 9.971, 6.568], [2.62, 3.372, 12.051], [6.66, 10.376, 8.804], [6.28, 5.552, 6.64], [3.852, 8.416, 7.608], [5.303, 1.534, 5.552], [3.381, 3.003, 6.4], [5.571, 2.79, 7.978], [1.128, 8.597, 5.74], [6.592, 7.494, 17.084], [5.718, 0.02, 5.999], [2.946, 6.941, 5.649], [2.236, 10.032, 17.296], [5.221, 9.848, 14.216], [6.561, 9.051, 21.755], [1.757, 2.677, 16.243], [10.203, 4.825, 17.943], [6.558, 3.804, 21.756], [6.98, 0.192, 14.691], [8.311, 3.478, 23.567], [8.31, 8.73, 23.568], [4.808, 4.919, 22.05], [4.747, 2.635, 15.573], [8.221, 10.222, 19.864], [10.002, 0.77, 19.367], [10.059, 9.053, 21.751], [1.317, 1.036, 23.514], [8.309, 10.167, 22.041], [1.373, 4.688, 16.573], [6.349, 1.486, 16.279], [8.504, 3.356, 18.032], [10.062, 1.078, 21.56], [4.811, 1.036, 23.514], [3.057, 3.806, 21.757], [8.373, 2.183, 19.624], [9.024, 8.331, 16.042], [4.811, 10.166, 22.042], [6.852, 0.001, 17.624], [1.308, 3.476, 23.575], [9.904, 9.721, 18.072], [5.136, 5.715, 15.745], [6.56, 6.329, 21.565], [3.059, 7.582, 23.146], [8.344, 5.09, 19.909], [3.059, 2.329, 23.142], [3.075, 6.162, 19.346], [10.06, 2.332, 23.142], [2.902, 5.171, 17.643], [0.526, 8.942, 16.549], [1.305, 8.729, 23.569], [1.31, 4.917, 22.049], [6.7, 6.07, 19.199], [10.183, 2.045, 17.8], [3.062, 1.082, 21.554], [1.295, 10.398, 19.938], [2.984, 9.543, 19.114], [4.805, 3.476, 23.57], [6.58, 1.0, 19.439], [10.352, 6.222, 19.503], [10.063, 3.801, 21.756], [8.302, 1.039, 23.512], [7.075, 7.912, 19.529], [1.316, 6.289, 23.518], [1.308, 10.169, 22.041], [4.725, 0.032, 19.725], [3.064, 6.332, 21.562], [3.058, 9.057, 21.76], [10.059, 6.328, 21.565], [8.311, 6.288, 23.52], [6.352, 2.484, 18.093], [7.974, 8.829, 18.071], [6.558, 1.079, 21.556], [4.811, 8.726, 23.568], [6.56, 7.58, 23.146], [1.561, 8.683, 14.665], [10.31, 0.094, 15.514], [10.06, 7.584, 23.144], [4.92, 5.311, 19.819], [8.194, 2.331, 16.146], [6.558, 2.331, 23.14], [8.312, 4.918, 22.047], [4.81, 6.286, 23.524], [4.646, 0.129, 15.868], [3.404, 10.133, 13.276], [7.573, 6.345, 14.911], [1.353, 7.534, 19.052], [0.612, 6.721, 16.151], [1.572, 3.853, 9.733], [9.061, 6.115, 16.419], [3.954, 7.885, 18.94], [10.357, 2.143, 15.61], [8.256, 4.948, 12.594], [10.002, 4.218, 15.556], [2.358, 5.079, 14.757], [1.383, 6.699, 14.244], [9.838, 8.452, 10.538], [4.214, 4.347, 14.764], [8.404, 6.93, 13.297], [8.69, 9.76, 14.769], [6.895, 1.746, 12.47], [9.148, 7.129, 18.19], [7.53, 5.051, 17.446], [3.025, 1.151, 16.259], [6.766, 3.714, 12.164]]}, "structure_after_r2SCAN": {"cell_angstrom": [10.5, 10.5, 29.0], "elements": "O Si O Si O O O O O O Si O Si O O O O Si O Si O O O Si O O Si O O O O Si Si Si O O Si O Si O O O O O O O Si Si Si O Si O Si Si O Si O O O O Si O Si Si O O O O O O Si O O Hf O O O O O O O Hf O O Hf O O Hf Hf Hf Hf O O O O O Hf O O O O O Hf O Hf Hf Hf O Hf O Hf Hf O O O Hf O Hf Hf O O O O Hf O O O O O O Hf O O Hf O O Hf O O Hf Hf O O O O O O O Zr O Zr O O O Mg O Zr Mg Mg O O O Mg Zr", "tags": "10001100010110110101101110011001111100011100111000100111100001000000010011211212221112221112221121211221212112211211211221221222211222112112221111111111111111111111", "positions_angstrom": [[10.42, 3.595, 12.004], [8.499, 0.38, 6.649], [6.005, 5.307, 8.241], [9.253, 5.872, 7.184], [9.04, 0.118, 11.452], [6.851, 3.792, 10.245], [2.183, 1.842, 8.429], [8.112, 10.235, 8.092], [0.698, 2.908, 6.509], [6.231, 8.933, 9.424], [9.8, 2.844, 7.356], [9.849, 5.752, 10.606], [1.036, 2.288, 9.477], [5.594, 0.103, 7.622], [1.072, 1.588, 10.927], [0.924, 1.896, 13.683], [1.512, 9.627, 8.098], [6.378, 8.27, 10.872], [10.091, 1.973, 8.693], [9.156, 7.094, 10.054], [4.299, 3.899, 9.912], [7.318, 10.379, 5.637], [6.819, 0.863, 10.065], [2.865, 4.211, 10.596], [6.592, 9.553, 11.947], [7.854, 5.862, 6.351], [1.434, 7.113, 6.334], [5.369, 4.128, 13.242], [5.056, 7.436, 11.29], [1.994, 0.681, 6.069], [9.397, 4.352, 7.722], [3.427, 7.28, 11.163], [6.502, 6.739, 15.656], [1.162, 2.561, 12.273], [1.02, 9.65, 12.316], [7.681, 7.293, 10.811], [5.011, 2.874, 6.434], [5.503, 6.865, 6.133], [4.252, 7.87, 6.141], [9.176, 8.681, 13.105], [2.728, 7.627, 12.578], [6.057, 7.868, 14.544], [9.069, 6.907, 8.447], [4.816, 9.271, 5.425], [2.885, 8.319, 10.043], [2.922, 5.804, 10.84], [9.9, 5.089, 12.088], [2.5, 8.381, 8.49], [2.096, 2.129, 6.825], [8.59, 2.023, 6.626], [2.261, 9.104, 13.233], [5.71, 4.23, 5.853], [5.738, 3.947, 9.117], [9.986, 9.332, 11.872], [10.53, 6.109, 13.154], [7.46, 0.458, 11.517], [1.696, 4.662, 19.982], [1.685, 7.072, 7.954], [0.053, 6.23, 6.216], [9.991, 10.393, 6.343], [1.025, 9.971, 6.568], [2.58, 3.4, 11.996], [6.66, 10.376, 8.804], [6.28, 5.552, 6.64], [3.852, 8.416, 7.608], [5.303, 1.534, 5.552], [3.381, 3.003, 6.4], [5.571, 2.79, 7.978], [1.128, 8.597, 5.74], [6.926, 7.323, 17.076], [5.718, 0.02, 5.999], [2.946, 6.941, 5.649], [2.525, 9.664, 17.332], [5.466, 9.695, 14.254], [6.872, 8.603, 21.772], [1.978, 2.431, 16.253], [10.503, 4.566, 17.972], [6.869, 3.356, 21.773], [7.192, 0.101, 14.674], [8.622, 3.03, 23.584], [8.622, 8.281, 23.585], [5.12, 4.47, 22.067], [4.976, 2.428, 15.84], [8.534, 9.838, 19.88], [10.314, 0.432, 19.401], [10.37, 8.604, 21.769], [1.628, 0.588, 23.532], [8.62, 9.719, 22.059], [1.617, 4.462, 16.586], [6.636, 1.275, 16.383], [8.806, 3.083, 18.237], [10.374, 0.629, 21.578], [5.122, 0.588, 23.531], [3.368, 3.357, 21.774], [8.676, 1.798, 19.734], [9.29, 8.066, 15.95], [5.122, 9.718, 22.06], [7.196, -0.27, 17.629], [1.619, 3.028, 23.592], [10.187, 9.461, 18.034], [5.317, 5.678, 15.797], [6.871, 5.88, 21.582], [3.37, 7.134, 23.163], [8.66, 4.65, 19.92], [3.37, 1.881, 23.159], [3.421, 5.729, 19.361], [10.371, 1.883, 23.16], [3.244, 4.801, 17.589], [0.771, 8.703, 16.501], [1.616, 8.281, 23.586], [1.621, 4.468, 22.066], [6.987, 5.686, 19.314], [10.449, 1.8, 17.886], [3.373, 0.634, 21.572], [1.583, 9.996, 19.95], [3.264, 9.061, 19.144], [5.117, 3.028, 23.587], [6.87, 0.628, 19.49], [10.717, 5.938, 19.548], [10.374, 3.353, 21.773], [8.614, 0.591, 23.529], [7.449, 7.506, 19.566], [1.627, 5.84, 23.536], [1.62, 9.72, 22.058], [5.039, -0.422, 19.737], [3.375, 5.884, 21.579], [3.369, 8.608, 21.777], [10.37, 5.88, 21.582], [8.623, 5.84, 23.537], [6.652, 2.185, 18.235], [8.277, 8.515, 18.114], [6.869, 0.63, 21.573], [5.122, 8.277, 23.585], [6.872, 7.132, 23.164], [1.745, 8.497, 14.635], [10.543, -0.086, 15.516], [10.371, 7.136, 23.161], [5.208, 4.853, 19.859], [8.466, 2.126, 16.232], [6.869, 1.882, 23.157], [8.623, 4.47, 22.064], [5.121, 5.837, 23.541], [4.911, -0.103, 15.934], [3.612, 9.974, 13.328], [7.812, 6.003, 14.997], [1.76, 7.208, 19.233], [0.912, 6.501, 16.187], [1.544, 3.856, 9.689], [9.316, 5.805, 16.481], [4.315, 7.427, 18.903], [10.559, 1.941, 15.652], [8.318, 5.04, 12.548], [10.251, 4.06, 15.56], [2.592, 4.862, 14.778], [1.616, 6.489, 14.248], [10.023, 8.377, 10.535], [4.435, 4.155, 15.033], [8.691, 6.876, 13.546], [8.887, 9.625, 14.82], [7.16, 1.712, 12.462], [9.56, 6.89, 18.204], [7.808, 4.786, 17.542], [3.302, 0.93, 16.426], [6.906, 3.668, 12.212]]}, "run_times": ["melt and quench of 2 cells with the learned potential PET-MAD, 64 runs (164 atoms): 2,145 to 4,724 s each on 4 vCPUs (AMD EPYC, Intel Xeon).", "r²SCAN relaxation, 127 runs (164 atoms): 98 to 1,416 s each on 16 vCPUs (AMD EPYC, Intel Xeon).", "HSE06 single point, 4 runs (164 atoms): 370 to 740 s each on 16 vCPUs (AMD EPYC, Intel Xeon)."]}